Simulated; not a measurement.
{"formula": "GdMnO3", "space_group": "Pnma", "property": "relaxed structure and ground state", "method": {"name": "vdW-DF3-opt2", "program": "VASP 6.6.1", "in_general": "The crystal is relaxed with density functional theory in VASP, a plane-wave PAW code, using vdW-DF3-opt2, a nonlocal van der Waals functional, with spin. DFT starts from a learned potential's guess (PET-MAD or PET-OMat) where that lies near the starting structure, and from the starting structure too where the guess goes far. A few collinear magnetic orders are tried wherever a moment survives, and the relaxation keeps the starting symmetry unless such an order lowers it. All this is at 0 K, for perfectly ordered crystals, without zero-point energy, spin–orbit coupling or a Hubbard U. VASP gives the energies, forces and stresses, and our own optimiser moves the atoms and the cell, with the stress corrected for the finite cutoff.", "caveats": ["This functional's exchange is a GGA's, which makes a magnetic insulator's gap far too narrow, or closes it. In our test rev-vdW-DF2 gave NiCl₂ 1.0 eV, where HSE06 gave 4.2.", "The ground state's runs didn't search the filling of the open d or f shell, so a state of lower energy, perhaps with a gap, may have been missed."]}, "notes": ["This functional's exchange is a GGA's, which makes a magnetic insulator's gap far too narrow, or closes it. In our test rev-vdW-DF2 gave NiCl₂ 1.0 eV, where HSE06 gave 4.2."], "structure": {"cell": {"a": 5.648, "b": 7.582, "c": 5.306}, "sites": [["Gd", "4c", 0.0702, 0.25, 0.4829], ["Mn", "4a", 0, 0, 0], ["O", "4c", 0.4714, 0.25, 0.5989], ["O", "8d", 0.1941, 0.5506, 0.7001]], "relaxed_in": "vdW-DF3-opt2", "starting_structure": "a measured one from the Crystallography Open Database", "before_relaxation": {"space_group": "Pnma", "cell": {"a": 5.866, "b": 7.431, "c": 5.318}, "sites": [["Gd", "4c", 0.0807, 0.25, 0.4834], ["Mn", "4a", 0, 0, 0], ["O", "4c", 0.471, 0.25, 0.603], ["O", "8d", 0.1754, 0.5508, 0.7057]]}}, "values": {"volume_Å3_per_atom": 11.36, "density_g_per_cm3": 7.61, "formation_energy_eV_per_atom": -2.828, "band_gap_eV": 0.0, "magnetic_order": "ferrimagnetic", "net_spin_moment_μB_per_formula_unit": 3.0, "largest_atomic_spin_moment_μB": 6.76}, "measured": ["Measured at an unlisted temperature: a = 5.866 Å, b = 7.431 Å and c = 5.318 Å (Mori et al., Materials Letters 54, 238, 2002; COD 1531806). The relaxed volume is 2.0% smaller. In the measured cell, the relaxed fractional coordinates put every atom within 0.12 Å of its measured place."], "notes_on_the_results": {"notes": ["Relaxed GdMnO₃: space group Pnma, 20 atoms in the primitive cell, 11.36 Å³ per atom, 7.61 g/cm³", "Neighbours: Gd has 8 O at 2.29 to 2.65 Å [1 more O at 3.14 Å]. Mn has 6 O (4 at 1.97 and 2 at 2.06 Å) [MnO₆ octahedron]. O1 has 2 Mn at 1.97 Å (148° apart) and 2 Gd at 2.29 and 2.35 Å. O2 has 2 Mn at 1.97 and 2.06 Å (148° apart) and 3 Gd (1 at 2.34, 1 at 2.51 and 1 at 2.65 Å). The shortest Gd–Mn distance is 3.08 Å, Gd–Gd 3.75 Å and Mn–Mn 3.79 Å.", "Formation energy: −2.828 eV per atom, from hcp Gd (space group P6_3/mmc, antiferromagnetic in vdW-DF3-opt2, unlike the real metal), antiferromagnetic fcc Mn (space group Fm-3m, not its usual form) and O₂ molecules.", "Magnetism: ferrimagnetic, with a net moment of 3.00 μB per formula unit (μ₀M = 0.616 T). Spins are opposed in all of the Gd–Mn pairs at 3.08 Å and in all at 3.21 Å. The pairs of Mn spins that O bridges at over 140° are Mn–O–Mn at 3.79 Å (148°) and 3.87 Å (148°). The moments within atomic spheres, whose radii are about 0.4 of each atom's shortest bond and so grow with it, are Gd 6.76, Mn −3.22, O1 −0.06, O2 −0.07 μB.", "This is the lowest state found from 42 collinear starts. On the structure relaxed from parallel spins, rougher runs with fewer k-points give the states these energies in meV per Gd or Mn atom, by the share of pairs that are opposed: this order (none of Mn–Mn at 3.81 Å, none at 3.86 Å, none of Gd–Gd at 3.74 Å, none at 3.88 Å and all of Gd–Mn at 3.09 Å), −27; none of Mn–Mn at 3.81 Å, none at 3.86 Å, half of Gd–Gd at 3.74 Å, half at 3.88 Å and 3/4 of Gd–Mn at 3.09 Å, −20; none of Mn–Mn at 3.81 Å, none at 3.86 Å, all of Gd–Gd at 3.74 Å, all at 3.88 Å and half of Gd–Mn at 3.09 Å, −13.4; parallel, 0; all of Mn–Mn at 3.81 Å, all at 3.86 Å, all of Gd–Gd at 3.74 Å, all at 3.88 Å and half of Gd–Mn at 3.09 Å, +62. With each relaxed and with the full k-points, this state lies 30 meV per Gd or Mn atom below parallel spins. The list leaves out further states, from −13.0 up.", "Band gap (vdW-DF3-opt2): none, as the valence and conduction bands overlap, by at least 0.19 eV. The density of states at the Fermi level, averaged over about 0.1 eV, is 0.13 per eV per atom. Its spin polarisation is 96%, in favour of the minority spin. It is a half-metal: the majority spin has a gap of 2.70 eV, with the Fermi level 2.62 eV above the gap's lower edge."]}, "run_times": {"this_calculation": ["VASP, vdW-DF3-opt2 single point, 47 runs (spin-polarised): from 4.0 min (20 atoms, 24 k-points, light settings) to 87 min (40 atoms, 32 k-points, light settings) on 32 vCPUs, summing to 16 h.", "The learned potential PET-OMat, finite-difference Hessian to precondition DFT's relaxation, 5 runs (20 atoms): 8 to 11 s each on 4 vCPUs (AMD EPYC), summing to 49 s.", "VASP, vdW-DF3-opt2 relaxation, 5 runs (20 atoms, spin-polarised): from 12 min (48 k-points, 4 steps) to 45 min (96 k-points, 8 steps) on 32 vCPUs, summing to 2.4 h.", "VASP, vdW-DF3-opt2 single point with band energies (20 atoms, 200 k-points, bands at 603 k-points, spin-polarised): 88 min on 32 vCPUs (Intel Xeon).", "Together these used 633 vCPU-hours."]}}